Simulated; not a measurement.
{"title": "On bare bixbyite In₂O₃(111), one In atom takes 3 Cl and then 1 CH₃CN", "sort": "ligand addition", "process": "A model of a step in thermal atomic layer etching. Materials and reagents are varied systematically, so this pair needn't be a known or workable etch.", "surface": "bare bixbyite In₂O₃(111). The reacting atom is one of the top In atoms, chosen for its low coordination. It starts with 5 O as neighbours.", "notation": "Each energy is that of its equation's right side less the left, so it's negative where energy is released. What isn't in square brackets is a gas.", "series": [{"series": "On oxides, a metal atom takes 3 Cl and then 1 CH₃CN", "what_changes": "the surface", "here": "bare bixbyite In₂O₃(111)"}, {"series": "On the (111) face of a bixbyite oxide, a metal atom takes 3 Cl and then 1 CH₃CN", "what_changes": "the compound", "here": "In₂O₃"}, {"series": "On bare bixbyite In₂O₃(111), one In atom takes 3 Cl and then 1 of a neutral base", "what_changes": "the ligand", "here": "CH₃CN"}, {"series": "On bare bixbyite In₂O₃(111), one In atom takes 3 Cl and then one CH₃CN after another", "what_changes": "their number", "here": 1}], "method": {"slab": "The slab was cut from the bulk crystal, with 3 trilayers, of which the lowest is held. Its back is bare and relaxed. For this record DFT relaxed all but the 40 held atoms of the slab's 120 (In₄₈O₇₂), in a periodic cell of 14.32 by 14.32 Å at 120° (1.78 nm²) that is 27.5 Å high.", "dft": "Plane-wave PAW DFT in our DFT code, with a cutoff of 570 eV (around which the plane waves fade out), the Γ point alone, Gaussian smearing of 0.02 eV and a dipole correction. Each gas is one molecule in a box, at the same cutoff. Structures were converged on r²SCAN+rVV10's own forces, to 0.03 eV/Å unless a doubt says otherwise, by our optimiser, in which a learned potential only chooses the next point. Each energy is then a single point with a search for lower electronic states, magnetic ones included. The values in HSE06-D3(BJ), rev-vdW-DF2, RPBE and ωB97M-V are such single points on r²SCAN+rVV10's structures, and not those methods' own minima or saddles. RPBE has no dispersion term, so can put a state that dispersion binds, as it does a large adsorbed molecule, far too high.", "search": "Each changed surface was searched with the potential PET-MAD-S 1.6, learned from r²SCAN without spin, with D3(BJ) added, in 480 to 816 relaxations from random starts, short hot dynamics, ligands placed anew, hops of anions and hops of protons. Only forms in which every ligand is whole and bonded to the reacting atom, and no other metal atom has moved by over 1.6 Å, were counted. Those counts include a deeper search, from new starts and with more moves of anions, for the surface with 3 Cl on its In atom and 3 H on its O atoms, the surface with 3 Cl and 1 CH₃CN on its In atom and 3 H on its O atoms and the surface without its In atom and with 3 H in its place. Some of its starts had the Cl and OH where other ligands' searches had put them. The vacancy was also searched without the limit on moves, which gained 0.1 eV at most. More starts were then made from these states' forms and their relatives' (with other ligands, or more or fewer, on this slab or a like one), and most were first relaxed and ranked with a second learned potential. Such a start led DFT to the given form of [the surface with 3 Cl on its In atom and 3 H on its O atoms] and [the surface with 3 Cl and 1 CH₃CN on its In atom and 3 H on its O atoms]. This record's counts and times leave out that ranking, and the starts that weren't kept. Molecules' shapes and spins were searched with the learned potential OrbMol-v2. DFT relaxed the lowest one or few of each, and its own lowest is given. A lower form may exist.", "crystal": "The bulk crystal is In₂O₃ in the space group Ia-3, relaxed in r²SCAN+rVV10, with a 3×3×3 mesh of k-points."}, "known_errors": ["This sort of step hasn't been checked against measurements on surfaces.", "A search with twice the effort and another seed led DFT to a form of one of the changed surfaces over 0.1 eV lower in 11 of 46 repeated cases (by up to 1.33 eV). Those repeats were made without any deeper search. On halides, slabs with 1.5 to 2.1 times the atoms changed 12 cases' energies by 0.076 eV on average (2.1% of their mean size), and by at most 0.22. VASP, on the same structures and where it found the same total moments, changed 26 cases' energies by 0.035 eV on average (1.3% of their mean size), and by at most 0.18. A finer k-mesh changed 24 cases' energies by 0.007 eV on average (0.2% of their mean size), and by at most 0.08.", "With two or more ligands on the atom, one search alone can miss a far lower form. ", "Molecules and crystals passed our check of the changes between like cases, against measured or tabulated enthalpies, which include the vibrations that these energies lack. r²SCAN+rVV10's mean errors, with their shares of the enthalpies' mean size, were 0.17 eV (5%) for 19 sublimations of halides, 0.10 eV (9%) for 13 gaseous dimers and adducts, 0.31 eV (33%) for 9 gas reactions that each exchange two to four F for Cl (half of it from InF₃ alone) and 0.33 eV (35%) for 4 reactions that form gaseous acetylacetonates. In the first two groups its values mostly lie above the enthalpies. On r²SCAN+rVV10's structures the four shares were 4, 8, 50 and 52% in HSE06-D3(BJ); 11, 10, 39 and 46% in rev-vdW-DF2; 43, 42, 41 and 53% in RPBE; 4, 5, 35 and 24% in ωB97M-V.", "Energies are electronic ones, extrapolated to no smearing, with no zero-point, thermal or entropy terms and no spin–orbit coupling. They hold for this slab and coverage, and the slab's size wasn't varied for this case.", "These are differences between minima. No barrier was calculated, nor any decomposition of the ligands, and each gas is the one written molecule, though some would condense or form larger ones."], "values": [{"quantity": "energy to take up the last ligand", "definition": "[the surface with 3 Cl on its In atom and 3 H on its O atoms] + CH₃CN → [the surface with 3 Cl and 1 CH₃CN on its In atom and 3 H on its O atoms]", "eV": {"r²SCAN+rVV10": -0.57, "HSE06-D3(BJ)": -0.56, "rev-vdW-DF2": -0.56, "ωB97M-V": -0.66}}, {"quantity": "energy for the atom to leave with its ligands", "definition": "[the surface with 3 Cl and 1 CH₃CN on its In atom and 3 H on its O atoms] → [the surface without its In atom and with 3 H in its place] + InCl₃(CH₃CN)", "eV": {"r²SCAN+rVV10": 3.54, "HSE06-D3(BJ)": 3.38, "rev-vdW-DF2": 2.78, "ωB97M-V": 3.66}}, {"quantity": "energy of the whole removal from this site", "definition": "[the starting surface] + 3 HCl + CH₃CN → [the surface without its In atom and with 3 H in its place] + InCl₃(CH₃CN)", "eV": {"r²SCAN+rVV10": -2.28, "HSE06-D3(BJ)": -2.37, "rev-vdW-DF2": -2.09, "RPBE": -2.15, "ωB97M-V": -2.27}, "agreement": "The 4 methods with dispersion agree on the sign, and span 0.28 eV, or 12% of r²SCAN+rVV10's value. RPBE, without dispersion, has the same sign as r²SCAN+rVV10."}, {"quantity": "energy of the whole removal from the bulk crystal", "definition": "[one In atom's share of the bulk crystal] + 3 HCl + CH₃CN → InCl₃(CH₃CN) + 1.5 H₂O", "eV": {"r²SCAN+rVV10": -1.04, "HSE06-D3(BJ)": -1.23, "rev-vdW-DF2": -1.17, "RPBE": -1.84, "ωB97M-V": -1.09}, "agreement": "The 4 methods with dispersion agree on the sign, and span 0.19 eV, or 18% of r²SCAN+rVV10's value. RPBE, without dispersion, has the same sign as r²SCAN+rVV10."}], "notes": ["In the search for the surface with 3 Cl on its In atom and 3 H on its O atoms, the learned potential met a form 0.98 eV below the given one, in which a ligand was no longer bonded to the reacting atom, and which DFT didn't calculate. That form was passed over, so the state may be metastable.", "With 3 Cl, 3 of the surface's own O have changed site. That state's energy includes this, on which the methods can differ much.", "With 3 Cl, a ligand is mainly bonded to a neighbouring In atom.", "In the search for the surface with 3 Cl and 1 CH₃CN on its In atom and 3 H on its O atoms, the learned potential met a form 0.76 eV below the given one, in which a ligand was no longer bonded to the reacting atom, and which DFT didn't calculate. That form was passed over, so the state may be metastable.", "With 3 Cl and 1 CH₃CN, 1 Cl lies under the surface, and no way there was calculated. So that state's energy isn't that of binding on top.", "With 3 Cl and 1 CH₃CN, 2 of the surface's own O have changed site. That state's energy includes this, on which the methods can differ much."], "states": {"about": "All of these are r²SCAN+rVV10's, unless a key names another method. An atom's number is its place in the cell, and a bonded neighbour is any atom within about 1.3 times the sum of the covalent radii. A slab's gap and edges are those of the whole thin slab at its k-points, surface states and underside included, so they aren't the material's own. Where a molecule has no bound empty level, its LUMO is a state of its box. The dipole is the whole cell's, and is positive where its positive end is on top. Numbers differ from state to state. Positions are those of the reacting atom, its ligands and their bonded neighbours, or of the atoms around a vacancy, with the vacuum along +z.", "each": [{"state": "the starting surface", "formula": "In₄₈O₇₂", "bonded_neighbours_Å": {"In107": "O116 2.10, O78 2.13, O109 2.13, O110 2.15, O89 2.30"}, "bonds_that_tie_it_to_the_surface_Å": {"In107": [2.1, 2.13, 2.13, 2.15, 2.3]}, "bader_charges_e": {"In107": 1.91}, "gap_eV": {"r²SCAN+rVV10": 1.42, "HSE06-D3(BJ)": 2.39}, "band_edges_from_the_vacuum_eV": {"r²SCAN+rVV10": {"highest_filled": -6.51, "lowest_empty": -5.09}, "HSE06-D3(BJ)": {"highest_filled": -7.19, "lowest_empty": -4.8}}, "dipole_e_Å": 0.0, "positions_Å": "O78 5.51 3.12 10.99; O89 3.23 4.23 12.35; In107 5.17 3.21 13.09; O109 6.97 2.15 13.48; O110 5.53 5.29 13.48; O116 3.66 1.83 13.58"}, {"state": "the surface with 3 Cl on its In atom and 3 H on its O atoms", "formula": "In₄₈H₃O₇₂Cl₃", "other_starts_relaxed_by_dft_lie_higher_by_eV": [0.63, 0.97, 0.97, 1.12, 1.3, 1.31, 1.39], "bonded_neighbours_Å": {"In107": "O110 2.00, O78 2.12, O89 2.14, Cl124 2.54, Cl125 2.68", "H121": "O109 0.96", "H122": "O116 0.96", "H123": "O118 0.96"}, "bonds_that_tie_it_to_the_surface_Å": {"In107": [2.0, 2.12, 2.14]}, "ligands'_bonds_to_metal_atoms_Å": ["Cl: Cl124–In93 2.80, Cl124–In105 2.70, Cl124–In107 2.54", "Cl: Cl125–In102 2.52, Cl125–In107 2.68", "Cl: Cl126–In99 2.52, Cl126–In106 2.82, Cl126–In107 3.08"], "rise_from_its_starting_place_Å": 0.02, "bader_charges_e": {"In107": 1.84, "Cl124": -0.61, "Cl125": -0.64, "sum over the ligands": -1.89}, "gap_eV": {"r²SCAN+rVV10": 1.5, "HSE06-D3(BJ)": 2.49}, "dipole_e_Å": 0.3}, {"state": "the surface with 3 Cl and 1 CH₃CN on its In atom and 3 H on its O atoms", "formula": "In₄₈C₂H₆NO₇₂Cl₃", "other_starts_relaxed_by_dft_lie_higher_by_eV": [0.59, 0.6, 0.92, 0.98, 1.01, 1.11], "bonded_neighbours_Å": {"In107": "O116 2.05, O110 2.08, O89 2.29, N127 2.36, Cl126 2.61, Cl124 2.82", "H121": "O109 0.96", "H122": "O78 0.96", "H123": "O120 0.96"}, "bonds_that_tie_it_to_the_surface_Å": {"In107": [2.05, 2.08, 2.29]}, "ligands'_bonds_to_metal_atoms_Å": ["Cl: Cl124–In99 2.82, Cl124–In106 2.64, Cl124–In107 2.82", "Cl: Cl125–In102 2.69, Cl125–In105 2.81, Cl125–In107 3.07", "Cl: Cl126–In55 2.62, Cl126–In60 2.62, Cl126–In63 3.02, Cl126–In107 2.61", "CH₃CN: N127–In107 2.36"], "rise_from_its_starting_place_Å": 0.77, "bader_charges_e": {"In107": 1.89, "Cl125": -0.7, "Cl126": -0.69, "N127": -1.36, "sum over the ligands": -1.98}, "gap_eV": {"r²SCAN+rVV10": 1.45, "HSE06-D3(BJ)": 2.42}, "band_edges_from_the_vacuum_eV": {"r²SCAN+rVV10": {"highest_filled": -5.91, "lowest_empty": -4.45}, "HSE06-D3(BJ)": {"highest_filled": -6.62, "lowest_empty": -4.2}}, "dipole_e_Å": 0.52, "positions_Å": "In55 5.39 1.09 9.69; In60 7.24 4.20 9.87; In63 3.70 4.33 10.18; O78 10.22 8.14 14.34; O89 3.26 4.13 12.23; In99 7.37 -0.19 12.98; In102 3.48 6.24 12.90; In105 1.70 2.81 13.12; In106 9.15 3.04 13.03; In107 4.73 3.49 13.86; O109 9.09 -0.77 14.28; O110 5.41 5.44 13.54; O116 3.51 1.85 13.87; O120 1.72 -0.99 14.11; H121 9.02 -0.69 15.23; H122 10.17 8.04 15.30; H123 1.75 -0.84 15.06; Cl124 7.14 2.17 14.50; Cl125 2.21 4.94 14.88; Cl126 5.87 2.80 11.62; N127 5.10 4.07 16.12; C128 5.19 5.19 16.39; C129 5.27 6.60 16.66; H130 5.86 6.79 17.56; H131 5.73 7.10 15.80; H132 4.26 6.99 16.79"}, {"state": "CH₃CN", "formula": "C₂H₃N", "bader_charges_e": {"N1": -1.26}}, {"state": "the surface without its In atom and with 3 H in its place", "formula": "In₄₇H₃O₇₂", "other_starts_relaxed_by_dft_lie_higher_by_eV": [0.07, 0.17], "bonded_neighbours_Å": {"H120": "O108 1.00", "H121": "O109 0.97", "H122": "O115 0.96", "O108": "H120 1.00, In106 2.19, In99 2.20", "O78": "In60 2.15, In55 2.18, In63 2.21", "O89": "In102 2.10, In105 2.11, In63 2.19", "O109": "H121 0.97, In104 2.14, In102 2.18", "O115": "H122 0.96, In93 2.16, In105 2.16"}, "gap_eV": {"r²SCAN+rVV10": 1.46, "HSE06-D3(BJ)": 2.44}, "dipole_e_Å": 0.03, "positions_Å": "O78 5.58 3.09 11.04; O89 3.15 4.25 12.43; O108 6.95 2.18 13.29; O109 5.50 5.57 13.58; O115 3.37 1.67 13.91; H120 6.40 2.57 12.55; H121 5.46 4.63 13.36; H122 4.22 2.13 13.91"}, {"state": "InCl₃(CH₃CN)", "formula": "InC₂H₃NCl₃", "bonded_neighbours_Å": {"In1": "N5 2.29, Cl3 2.33, Cl4 2.33, Cl2 2.33"}, "bader_charges_e": {"In1": 1.71, "Cl2": -0.6, "Cl3": -0.6, "Cl4": -0.6, "N5": -1.36}, "homo_lumo_gap_eV": {"r²SCAN+rVV10": 5.31, "HSE06-D3(BJ)": 6.22}, "positions_Å": "In1 8.46 8.03 11.32; Cl2 9.60 6.27 10.30; Cl3 6.27 7.64 12.01; Cl4 9.71 9.59 12.51; N5 8.02 9.29 9.46; C6 7.79 9.92 8.53; C7 7.50 10.71 7.36; H8 7.99 10.27 6.49; H9 6.42 10.73 7.20; H10 7.86 11.72 7.51"}, {"state": "HCl", "formula": "HCl", "bonded_neighbours_Å": {"H1": "Cl2 1.28"}, "bader_charges_e": {"H1": 0.29, "Cl2": -0.29}}, {"state": "H₂O", "formula": "H₂O", "bonded_neighbours_Å": {"H1": "O2 0.96"}, "bader_charges_e": {"H1": 0.57, "O2": -1.14}}]}, "run_times": ["r²SCAN+rVV10 relaxation in our DFT code, with the learned potential PET-MAD choosing the steps, 22 runs (120 to 132 atoms): 43 to 697 s each on 16 vCPUs (AMD EPYC, AMD EPYC 9755, Intel Xeon).", "r²SCAN+rVV10 single point in our DFT code, with a search for lower electronic states, 22 runs (120 to 132 atoms): 70 to 396 s each on 16 vCPUs (AMD EPYC, AMD EPYC 9755, AMD EPYC 9R45, Intel Xeon).", "search for low forms with the learned potential PET-MAD and D3(BJ), 22 runs (122 to 150 atoms): 722 to 8,213 s each on 16 vCPUs (AMD EPYC, Intel Xeon).", "search for low forms with the learned potential PET-MAD and D3(BJ), 2 runs (120 to 122 atoms): 1,525 to 2,192 s each on 32 vCPUs (AMD EPYC).", "rev-vdW-DF2 single point in our DFT code, with a search for lower electronic states, 5 runs (120 to 132 atoms): 56 to 173 s each on 16 vCPUs (AMD EPYC, AMD EPYC 9755).", "RPBE single point in our DFT code, with a search for lower electronic states, 5 runs (120 to 132 atoms): 35 to 114 s each on 16 vCPUs (AMD EPYC, AMD EPYC 9755).", "HSE06-D3(BJ) single point in our DFT code, with a search for lower electronic states, 4 runs (120 to 132 atoms): 15 to 20 s each on one H100.", "ωB97M-V single point in our DFT code, with a search for lower electronic states, 2 runs (120 to 122 atoms): 31 to 50 s each on one H200.", "ωB97M-V single point in our DFT code, with a search for lower electronic states, 3 runs (122 to 132 atoms): 39 to 41 s each on one H100.", "search for a molecule's low forms with the learned potential OrbMol-v2, 4 runs (2 to 10 atoms): 8 to 16 s each on 8 vCPUs (AMD EPYC).", "r²SCAN+rVV10 relaxation of a molecule in our DFT code, with the learned potential OrbMol-v2 choosing the steps, 4 runs (2 to 10 atoms): 13 to 42 s each on 16 vCPUs (AMD EPYC, Intel Xeon).", "r²SCAN+rVV10 single point of a molecule in our DFT code, with a search for lower electronic states, 4 runs (2 to 10 atoms): 32 to 62 s each on 8 vCPUs (AMD EPYC, Intel Xeon).", "rev-vdW-DF2 single point of a molecule in our DFT code, with a search for lower electronic states, 4 runs (2 to 10 atoms): 18 to 44 s each on 8 vCPUs (AMD EPYC).", "RPBE single point of a molecule in our DFT code, with a search for lower electronic states, 4 runs (2 to 10 atoms): 9 to 49 s each on 8 vCPUs (AMD EPYC, Intel Xeon).", "HSE06-D3(BJ) single point of a molecule in our DFT code, with a search for lower electronic states, 3 runs (2 to 6 atoms): 17 to 26 s each on 8 vCPUs (AMD EPYC).", "a run of our DFT code that needed more memory (6 atoms): 226 s on 8 vCPUs (Intel Xeon).", "ωB97M-V single point of a molecule in our DFT code, with a search for lower electronic states, 2 runs (6 to 10 atoms): 77 to 234 s each on 16 vCPUs (AMD EPYC, Intel Xeon).", "HSE06-D3(BJ) single point in our DFT code, with a search for lower electronic states (122 atoms): 17 s on one H200.", "HSE06-D3(BJ) single point of a molecule in our DFT code, with a search for lower electronic states (10 atoms): 103 s on 16 vCPUs (Intel Xeon).", "ωB97M-V single point of a molecule in our DFT code, with a search for lower electronic states, 2 runs (2 to 3 atoms): 60 to 66 s each on 8 vCPUs (AMD EPYC).", "r²SCAN+rVV10 single point of the bulk crystal in our DFT code, with a search for lower electronic states (40 atoms): 20 s on 16 vCPUs (AMD EPYC).", "rev-vdW-DF2 single point of the bulk crystal in our DFT code, with a search for lower electronic states (40 atoms): 20 s on 16 vCPUs (Intel Xeon).", "RPBE single point of the bulk crystal in our DFT code, with a search for lower electronic states (40 atoms): 14 s on 16 vCPUs (Intel Xeon).", "HSE06-D3(BJ) single point of the bulk crystal in our DFT code, with a search for lower electronic states (40 atoms): 23 s on one H100.", "ωB97M-V single point of the bulk crystal in our DFT code, with a search for lower electronic states (40 atoms): 45 s on one H200."]}